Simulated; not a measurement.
{"formula": "Pd8ZnBi2", "space_group": "C2/m", "property": "orbital make-up of the electronic states", "method": {"name": "r²SCAN, with Löwdin's projections of the states", "program": "our DFT code", "known_error": "In our tests on 61 crystals, our DFT code and VASP agreed within 0.05 eV on a centre and 1 point on a share nine times in ten, but another choice of orbitals often changes a share by 10 to 60% of itself, and typically moves a centre by 0.1 eV, or by 0.3 for an early metal's d and 0.7 for a metal's p."}, "notes": ["Our DFT code projects the states on free atoms' orbitals, made orthogonal by Löwdin's method, and our own script averages over energy, so counts and shares are approximate.", "A shell's centre is the mean energy of the middle 80% of its filled states, over all its element's atoms, and its marks are the means around their 10% and 90% points. Its count includes its share of the bonds, so a formally empty shell has one too.", "In our tests against measurement (in arXiv:1505.05245 and arXiv:2007.11150), r²SCAN put the d states of Zn and Cd 1.6 to 3.2 eV too high.", "Energies are from the Fermi level, and states are counted down to −12 eV, or −17 for Zn 3d, Bi 6s and Bi 6p. A shell may have gaps between its marks, so its centre is a mean and needn't be a level. Weight in a distant band can pull a mark far out, and the centre too.", "Densities of states are of both spins, and are converged to about 5%, except beside narrow peaks and in dips. Those at the Fermi level are averaged over about 0.1 eV, so beside a steep edge they take in its tail.", "The rest of the states lies in shells that aren't named, such as most elements' outer s, or in no orbital, as between the atoms. Most metals' empty p shells aren't projected on, so their neighbours' counts and shares take in part of that weight.", "These states are calculated without spin–orbit coupling, which would split Bi 6p."], "values": {"filled_shells": {"Pd 4d": {"electrons_per_atom": 9.4, "centre_eV": -2.57, "lower_mark_eV": -4.4, "upper_mark_eV": -0.9}, "Zn 3d": {"electrons_per_atom": 10.0, "centre_eV": -6.93, "lower_mark_eV": -7.0, "upper_mark_eV": -6.5}, "Bi 6s": {"electrons_per_atom": 1.7, "centre_eV": -11.19, "lower_mark_eV": -12.5, "upper_mark_eV": -3.1}, "Bi 6p": {"electrons_per_atom": 3.0, "centre_eV": -4.02, "lower_mark_eV": -5.8, "upper_mark_eV": -0.8}}, "states_at_the_fermi_level_per_eV_per_atom": 0.42, "mean_states_per_eV_per_atom_in_ranges_from_the_fermi_level": {"−1.5 to 0 eV": 1.19, "−0.3 to 0 eV": 0.47, "0 to 0.3 eV": 0.38, "0 to 1.5 eV": 0.32}, "shares_at_the_fermi_level_percent": {"Pd 4d": 56, "Bi 6p": 20, "Bi 6s": 3, "the rest": 21}, "states_at_the_fermi_level_per_eV_per_atom_of_its_element": {"Pd 4d": 0.32, "Zn 3d": 0.008, "Bi 6s": 0.065, "Bi 6p": 0.47}}, "structure": {"cell": {"a": 14.852, "b": 4.182, "c": 6.257, "beta": 107.62}, "sites": [["Pd", "4i", 0.0818, 0, 0.4401], ["Pd", "4i", 0.166, 0, 0.9225], ["Pd", "4i", 0.3533, 0, 0.8004], ["Pd", "4i", 0.4681, 0, 0.2465], ["Zn", "2a", 0, 0, 0], ["Bi", "4i", 0.2988, 0, 0.335]], "relaxed_in": "r²SCAN", "starting_structure": "a calculated one from the Alexandria database"}, "ground_state": {"method": "r²SCAN", "program": "our DFT code", "energy_above_hull_meV_per_atom": 51, "magnetic_order": "none"}, "notes_on_the_results": {"notes": ["Within 1.5 eV of the Fermi level the density of states, per eV and atom and averaged over about 0.1 eV, is highest (1.98) at the lower end of that range. Within 1.5 eV of the Fermi level it is lowest (0.25) at +1.05 eV."]}, "run_times": {"this_property": ["Our DFT code, r²SCAN single point with density of states (11 atoms, 486 k-points, 2,816-point k-mesh for the density of states): 53 s on 16 vCPUs (AMD EPYC)."]}}